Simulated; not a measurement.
{"formula": "Rb2MnH5", "space_group": "P4/mmm", "property": "altermagnetism and spin splitting", "method": {"name": "r²SCAN", "program": "dft", "known_error": "Its classing of a given order agreed with a second analysis for all 137 antiferromagnets in our tests, so it is as sure as the calculated order and structure."}, "notes": ["The remaining notes are on the crystal's structure and ground state.", "r²SCAN can choose the wrong magnetic order, or give one to a crystal that really has none."], "caution": "The crystal's structure or ground state is in some doubt; see the notes after the results.", "values": {"is_altermagnet": false, "largest_spin_moment_within_a_sphere_μB": 2.87}, "structure": {"cell": {"a": 6.038, "c": 4.01}, "sites": [["Rb", "2e", 0, 0.5, 0.5], ["Mn", "1a", 0, 0, 0], ["H", "1b", 0, 0, 0.5], ["H", "4j", 0.1987, 0.1987, 0]], "relaxed_in": "r²SCAN", "starting_structure": "a calculated one, made by putting other elements into a structure from the Materials Project or the Crystallography Open Database and relaxing it with the learned potential PET-OMat"}, "ground_state": {"method": "r²SCAN", "program": "dft", "energy_above_hull_meV_per_atom": 16, "magnetic_order": "antiferromagnetic"}, "notes_on_the_results": {"notes": ["In the calculated order, spins are opposed in all of the Mn–Mn pairs at 4.01 Å. The real crystal's pattern can be another.", "It isn't an altermagnet, since a translation takes one spin's atoms to the other's, which makes the two spins' bands the same at every k-point. None of the orders that were searched is one.", "The remaining notes are on the crystal's structure and ground state.", "Without a U, the gap in r²SCAN of a compound with moments on an open d shell can be several times too narrow."]}}